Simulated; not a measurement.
{"formula": "Sr6Ag2NS", "space_group": "P2_1/c", "property": "Bader charges", "method": {"name": "r²SCAN+rVV10, with Bader's analysis of the density", "program": "our DFT code", "known_error": "In our tests on over 100 crystals, our DFT code's and VASP's mean charges of an element differed by 0.01 e in the median, and by about 0.3 e at most, in perchlorates, where our DFT code's match a calculation with all the electrons."}, "notes": ["A Bader charge is not an oxidation state: in a salt it's usually smaller, and in an alloy it also counts how the atoms share the space.", "Our own script averages the atoms' charges, and gives any maximum of the density on a bond between two like atoms of a non-metal or metalloid to those atoms.", "Electrons between the atoms, as in an electride, count as an atom's unless the density has a maximum there."], "caution": "The crystal's structure or ground state is in some doubt; see the notes after the results.", "structure": {"cell": {"a": 7.437, "b": 7.812, "c": 12.999, "beta": 124.49}, "sites": [["Sr", "4e", 0.1443, 0.0205, 0.2342], ["Sr", "4e", 0.2267, 0.7165, 0.0458], ["Sr", "4e", 0.3314, 0.1854, 0.0448], ["Ag", "4e", 0.2742, 0.0664, 0.7495], ["N", "2a", 0, 0, 0], ["S", "2d", 0.5, 0, 0.5]], "relaxed_in": "r²SCAN+rVV10", "starting_structure": "a calculated one from the Alexandria database"}, "values": {"mean_charges_e": {"Sr": 1.27, "Ag": -1.98, "N": -2.06, "S": -1.62}, "mean_basin_volumes_Å3": {"Sr": 23.4, "Ag": 56.6, "N": 22.7, "S": 34.9}}, "ground_state": {"method": "r²SCAN+rVV10", "program": "our DFT code", "energy_above_hull_meV_per_atom": 88, "magnetic_order": "ferromagnetic", "kind_of_order_is_decided_in_this_method": false}, "notes_on_the_results": {"notes": ["The remaining notes are on the crystal's structure and ground state.", "The magnetic order is undecided, since a rougher run with opposed spins, which are slight within the atomic spheres, ended near or below parallel spins and wasn't followed up. DFT often gives a metal weak moments that the real one lacks, so this one's may not be real."]}, "run_times": {"this_property": ["Our DFT code, r²SCAN+rVV10 single point with Bader charges (20 atoms, 150 k-points, spin-polarised): 2.1 min on 16 vCPUs (AMD EPYC)."]}}